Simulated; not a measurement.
{"formula": "CoSn3", "space_group": "Cmce", "property": "core-level shift in X-ray photoemission", "of": {"line": "Co 2p", "reference": "CoTe₂, in space group 164"}, "method": {"name": "r²SCAN without spin–orbit coupling, with a core electron lifted to the Fermi level on one atom in a supercell of 64 atoms, and the valence electrons relaxed (ΔSCF). Our own script subtracts the reference crystal's result", "program": "VASP 6.6.1", "known_error": "Our only tests on magnets were ten lines of Fe, Co, Ni, NiO, Co₃Sn₂S₂, CuBi₂O₄ and VN (to which r²SCAN gives moments), of which divalent Cu's lay 1.5 eV below the measured one, and the others from 0.7 below to 0.4 above, while in ionic oxides without moments most lines were about 1 eV too high."}, "notes": ["A positive shift is a higher binding energy than the reference's. The initial-state part is from the level's depth in the ground state, and the screening part is positive where the hole is screened less well than in the reference. Satellites, vibrations and surfaces are left out.", "The level's depth is from the crystal's own cell, and the screening part from two runs of the supercell with the same settings, with the hole and without. There the hole's atom is a species of its own, and the others may have softer PAW files.", "The reference was calculated at its structure as relaxed in r²SCAN+rVV10.", "The remaining notes are on the crystal's structure and ground state.", "r²SCAN puts the magnetic metals Cr, Fe and Co too low in energy beside many of their compounds, so one that has been made can seem unstable, most of all where that element is among its competing phases. r²SCAN puts grey tin, the reference for Sn, about 0.1 eV per atom too far below white tin, the metal (against the real difference in Mehl et al., arXiv:2010.07168). So a metal's formation energy can be about 0.1 eV too high for each Sn atom, as our fit to measured intermetallics also finds, with a wide scatter. That changes its energy above the hull only where elemental Sn is a competing phase.", "r²SCAN can give a metal moments that are too large, or that the real one lacks, and can choose the wrong order."], "caution": "Some of these results are doubtful; see the notes after them.", "structure": {"cell": {"a": 17.213, "b": 6.259, "c": 6.277}, "sites": [["Co", "8d", 0.0789, 0, 0], ["Sn", "8f", 0, 0.162, 0.3386], ["Sn", "16g", 0.1652, 0.2036, 0.7046]], "relaxed_in": "r²SCAN", "starting_structure": "a calculated one from the Materials Project"}, "values": {"binding_energy_from_the_fermi_level_eV": 777.92, "binding_energy_shift_eV": -0.14, "initial_state_part_eV": 0.15, "screening_part_eV": -0.29, "counted_from": "the Fermi level", "reference_counted_from": "the Fermi level"}, "ground_state": {"method": "r²SCAN", "program": "our DFT code", "energy_above_hull_meV_per_atom": 92, "magnetic_order": "antiferromagnetic"}, "notes_on_the_results": {"notes": ["The spins were started in the crystal's antiferromagnetic order. The reference, CoTe₂, is calculated with no moments allowed, so any shift includes what the moments themselves do. The calculated moment on Co, if it is real, would split the line into a multiplet. That is left out, since the level is averaged over both spins, so a spectrum's tallest peak may lie elsewhere. The hole changes its atom's valence moment from 1.0 to 0.1 μB. A real line then has satellites, and this is the energy of its best screened part."]}, "run_times": {"this_property": ["VASP, r²SCAN ground state with its core levels, 2 runs: 1.9 min (3 atoms, 3,600 k-points) and 2.5 h (32 atoms, 128 k-points, spin-polarised) on 16 vCPUs (AMD EPYC).", "VASP, r²SCAN ΔSCF core-level binding energy from a ground state and a core-hole run, 2 runs: 18 min (54 atoms, 25 k-points) and 64 min (64 atoms, 16 k-points, spin-polarised) on 16 vCPUs (AMD EPYC).", "Together these used 63 vCPU-hours.", "Its runs, timed or not, include those on its reference."]}}